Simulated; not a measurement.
{"formula": "C26H8F2N4S4", "space_group": "P-1", "property": "band gap", "method": {"name": "HSE06, without phonons or spin–orbit coupling, but for the values that name the coupling", "program": "dft", "known_error": ""}, "notes": ["Coordinates of k are in the reciprocal axes of the conventional cell."], "structure": {"cell": {"a": 7.58, "b": 7.754, "c": 9.162, "alpha": 101.77, "beta": 99.61, "gamma": 97.13}, "sites": [["C", "2i", 0.0371, 0.0315, 0.3637], ["C", "2i", 0.0576, 0.5165, 0.3639], ["C", "2i", 0.1154, 0.4419, 0.6139], ["C", "2i", 0.1338, 0.9436, 0.5945], ["C", "2i", 0.1648, 0.4617, 0.4733], ["C", "2i", 0.163, 0.8643, 0.8324], ["C", "2i", 0.17, 0.9746, 0.4563], ["C", "2i", 0.1755, 0.3712, 0.8634], ["C", "2i", 0.2291, 0.3854, 0.725], ["C", "2i", 0.2437, 0.8854, 0.7095], ["C", "2i", 0.2735, 0.8026, 0.9437], ["C", "2i", 0.4015, 0.3375, 0.7144], ["C", "2i", 0.4368, 0.7782, 0.9029], ["H", "2i", 0.1042, 0.5262, 0.2598], ["H", "2i", 0.2374, 0.775, 0.0468], ["H", "2i", 0.2975, 0.9521, 0.4231], ["H", "2i", 0.4504, 0.2658, 0.0343], ["N", "2i", 0.1359, 0.359, 0.9782], ["N", "2i", 0.4576, 0.7067, 0.2834], ["S", "2i", 0.0547, 0.083, 0.1891], ["S", "2i", 0.4571, 0.8293, 0.732], ["F", "2i", 0.3252, 0.4217, 0.4506]], "relaxed_in": "r²SCAN+rVV10", "starting_structure": "a measured one from the Crystallography Open Database"}, "values": {"band_gap_eV": 0.78, "gap_type": "indirect, but nearly direct", "valence_top_at": "zone-boundary point k = (0, 0.5, −0.5)", "conduction_bottom_at": "zone-boundary point k = (0.5, 0.5, −0.5)", "least_direct_gap_eV": 0.81, "least_direct_gap_at": "zone-boundary point k = (0.5, 0.5, −0.5)", "band_gap_with_spin_orbit_eV": 0.78}, "ground_state": {"method": "r²SCAN+rVV10", "program": "dft", "energy_above_hull_meV_per_atom": 379, "band_gap_eV": 0.45, "magnetic_order": "none"}, "notes_on_the_results": {"notes": ["Spin–orbit coupling doesn't change the gap in r²SCAN on this structure, and so is taken not to change HSE06's.", "The remaining notes are on the crystal's structure and ground state.", "Its volume ends 6% smaller than in the measured structure from which it began. The calculation leaves out thermal and zero-point expansion."]}, "run_times": {"this_property": ["HSE06 single point with band energies (44 atoms, 36 k-points, bands at 7 k-points): 39 s on 32 vCPUs (AMD EPYC).", "r²SCAN single point, 2 runs (44 atoms): 6 s (18 k-points) and 19 s (96 k-points) on 16 vCPUs.", "r²SCAN single point with band energies, 3 runs (44 atoms, 48 k-points): from 12 s (bands at 30 k-points) to 21 s (bands at 179 k-points) on 16 vCPUs (AMD EPYC), summing to 49 s.", "r²SCAN+SOC single point with band energies (44 atoms, 36 k-points, with a search for the band edges over many further k-points): 68 s on 16 vCPUs (Intel Xeon).", "Together these used 59 vCPU-minutes.", "Of these, the runs added for a study of the band edges with spin–orbit coupling (methods run: r²SCAN, r²SCAN+SOC) used 38 vCPU-minutes.", "A calculation may also rest on runs that weren't added for it."]}}